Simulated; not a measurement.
{"formula": "VCrPd6", "space_group": "P4/mmm", "property": "orbital make-up of the electronic states", "method": {"name": "r²SCAN, with Löwdin's projections of the states", "program": "our DFT code", "known_error": "In our tests on 61 crystals, our DFT code and VASP agreed within 0.05 eV on a centre and 1 point on a share nine times in ten, but another choice of orbitals often changes a share by 10 to 60% of itself, and typically moves a centre by 0.1 eV, or by 0.3 for an early metal's d and 0.7 for a metal's p."}, "notes": ["Our DFT code projects the states on free atoms' orbitals, made orthogonal by Löwdin's method, and our own script averages over energy, so counts and shares are approximate.", "A shell's centre is the mean energy of the middle 80% of its filled states, over all its element's atoms, and its marks are the means around their 10% and 90% points. Its count includes its share of the bonds, so a formally empty shell has one too.", "Energies are from the Fermi level, and states are counted down to −12 eV, or −17 for V 3d and Cr 3d. A shell may have gaps between its marks, so its centre is a mean and needn't be a level. Weight in a distant band can pull a mark far out, and the centre too.", "Densities of states are of both spins, and are converged to about 5%, except beside narrow peaks and in dips. Those at the Fermi level are averaged over about 0.1 eV, so beside a steep edge they take in its tail.", "The rest of the states lies in shells that aren't named, such as most elements' outer s, or in no orbital, as between the atoms. Most metals' empty p shells aren't projected on, so their neighbours' counts and shares take in part of that weight.", "The remaining notes are on the crystal's structure and ground state.", "r²SCAN can give a metal moments that are too large, or that the real one lacks, and can choose the wrong order."], "values": {"filled_shells": {"V 3d": {"electrons_per_atom": 3.7, "centre_eV": -1.97, "lower_mark_eV": -4.7, "upper_mark_eV": -0.2}, "Cr 3d": {"electrons_per_atom": 4.8, "centre_eV": -1.69, "lower_mark_eV": -4.3, "upper_mark_eV": -0.3}, "Pd 4d": {"electrons_per_atom": 9.3, "centre_eV": -2.95, "lower_mark_eV": -4.8, "upper_mark_eV": -0.9}}, "states_at_the_fermi_level_per_eV_per_atom": 1.0, "mean_states_per_eV_per_atom_in_ranges_from_the_fermi_level": {"−1.5 to 0 eV": 1.26, "−0.3 to 0 eV": 1.39, "0 to 0.3 eV": 0.71, "0 to 1.5 eV": 0.56}, "shares_at_the_fermi_level_percent": {"Pd 4d": 56, "V 3d": 18, "Cr 3d": 16, "the rest": 10}, "states_at_the_fermi_level_per_eV_per_atom_of_its_element": {"V 3d": 1.47, "Cr 3d": 1.25, "Pd 4d": 0.75}}, "structure": {"cell": {"a": 3.877, "c": 7.812}, "sites": [["V", "1a", 0, 0, 0], ["Cr", "1b", 0, 0, 0.5], ["Pd", "1c", 0.5, 0.5, 0], ["Pd", "1d", 0.5, 0.5, 0.5], ["Pd", "4i", 0, 0.5, 0.2455]], "relaxed_in": "r²SCAN", "starting_structure": "a calculated one from the Alexandria database"}, "ground_state": {"method": "r²SCAN", "program": "our DFT code", "energy_above_hull_meV_per_atom": 0, "magnetic_order": "antiferromagnetic"}, "notes_on_the_results": {"notes": ["Within 1.5 eV of the Fermi level the density of states, per eV and atom and averaged over about 0.1 eV, is highest (1.49) at −0.20 eV. Within 1.5 eV of the Fermi level it is lowest (0.42) at the upper end of that range."]}, "run_times": {"this_property": ["Our DFT code, r²SCAN single point with density of states (16 atoms, 245 k-points, 1,296-point k-mesh for the density of states, spin-polarised): 51 s on 16 vCPUs (AMD EPYC)."]}}